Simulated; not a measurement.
{"formula": "Ba2Mg2Bi3", "space_group": "C2/m", "property": "orbital make-up of the electronic states", "method": {"name": "r²SCAN+rVV10, with Löwdin's projections of the states", "program": "our DFT code", "known_error": "In our tests on 61 crystals, our DFT code and VASP agreed within 0.05 eV on a centre and 1 point on a share nine times in ten, but another choice of orbitals often changes a share by 10 to 60% of itself, and typically moves a centre by 0.1 eV, or by 0.3 for an early metal's d and 0.7 for a metal's p."}, "notes": ["Our DFT code projects the states on free atoms' orbitals, made orthogonal by Löwdin's method, and our own script averages over energy, so counts and shares are approximate.", "A shell's centre is the mean energy of the middle 80% of its filled states, over all its element's atoms, and its marks are the means around their 10% and 90% points. Its count includes its share of the bonds, so a formally empty shell has one too.", "Energies are from the valence-band top, and states are counted down to −17 eV. A shell may have gaps between its marks, so its centre is a mean and needn't be a level. Weight in a distant band can pull a mark far out, and the centre too.", "The shares of the highest filled and the lowest empty state are means over any states that are degenerate with them. Those within 0.3 eV can differ, since a flatter band nearby can outweigh that state.", "The rest of the states lies in shells that aren't named, such as most elements' outer s, or in no orbital, as between the atoms. Most metals' empty p shells aren't projected on, so their neighbours' counts and shares take in part of that weight.", "The empty d shell of Ba is projected on for the shares, and not for the counts.", "The d shell of Ba is wide enough to take in part of the neighbours' states, so its weight in the filled states can be too high.", "These states are calculated without spin–orbit coupling, which would split Ba 5p and Bi 6p, and could mix or swap the make-up of the band edges.", "The remaining notes are on the crystal's structure and ground state.", "The ground state's two gaps alone don't show whether spin–orbit coupling has inverted the bands.", "Without spin–orbit coupling, the gap in r²SCAN+rVV10 of a compound of Pb, Bi or Po can be far wider than the real one, as it is in PbTe and Bi₂Te₃.", "With spin–orbit coupling a gap in r²SCAN+rVV10 is usually too narrow, unless the bands are inverted, so it needn't be nearer the real one than the gap without."], "values": {"filled_shells": {"Ba 5p": {"electrons_per_atom": 6.0, "centre_eV": -13.9, "lower_mark_eV": -14.1, "upper_mark_eV": -13.6}, "Bi 6s": {"electrons_per_atom": 1.8, "centre_eV": -10.44, "lower_mark_eV": -11.3, "upper_mark_eV": -9.0}, "Bi 6p": {"electrons_per_atom": 4.7, "centre_eV": -1.9, "lower_mark_eV": -3.6, "upper_mark_eV": -0.8}}, "shares_within_0.3_eV_of_the_valence_band_top_percent": {"Bi 6p": 78, "Ba 5d": 18, "the rest": 4}, "shares_within_0.3_eV_of_the_conduction_band_bottom_percent": {"Bi 6p": 43, "Ba 5d": 36, "Bi 6s": 5, "the rest": 16}, "shares_of_the_highest_filled_state_percent": {"Bi 6p": 84, "Ba 5d": 13, "the rest": 3}, "shares_of_the_lowest_empty_state_percent": {"Bi 6p": 35, "Ba 5d": 33, "Bi 6s": 9, "the rest": 23}}, "structure": {"cell": {"a": 18.401, "b": 4.911, "c": 13.713, "beta": 126.1}, "sites": [["Ba", "4i", 0.1052, 0, 0.4526], ["Ba", "4i", 0.2344, 0, 0.8361], ["Mg", "4i", 0.0852, 0, 0.1536], ["Mg", "4i", 0.4641, 0, 0.1851], ["Bi", "4i", 0.1131, 0, 0.9614], ["Bi", "4i", 0.3437, 0, 0.6944], ["Bi", "4i", 0.4202, 0, 0.3686]], "relaxed_in": "r²SCAN+rVV10", "starting_structure": "a calculated one from the Alexandria database"}, "ground_state": {"method": "r²SCAN+rVV10", "program": "our DFT code", "energy_above_hull_meV_per_atom": 3, "magnetic_order": "none"}, "notes_on_the_results": {"notes": ["The highest energy at which Ba 5p holds most of the states is −13.77 eV, and the next band begins 2.40 eV above that."]}, "run_times": {"this_property": ["Our DFT code, r²SCAN+rVV10 single point with density of states, 2 runs (14 atoms, 7×7×7 k-mesh, 12×12×12 k-mesh for the density of states): 3.2 to 3.4 min each on 16 vCPUs (AMD EPYC).", "Of these, the runs added for the analysis of the shells (methods run: r²SCAN+rVV10) used 52 vCPU-minutes.", "Of these, the runs added for the analysis of the band edges (methods run: r²SCAN+rVV10) used 54 vCPU-minutes.", "A calculation may also rest on runs that weren't added for it."]}}